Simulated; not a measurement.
{"formula": "Ca2HfTiO6", "space_group": "P2_1/c", "property": "lattice thermal conductivity", "of": {"temperature_K": 600}, "method": {"name": "the phonons' Boltzmann equation with three-phonon, four-phonon and isotope scattering, and wave-like tunnelling between branches, on forces from r²SCAN", "program": "The DFT code, phono3py 4.13 and FourPhonon 1.3, with our own scripts for the force constants", "known_error": "In our test of r²SCAN near 300 K on 7 crystals with such strongly damped phonons, it was typically a factor of 1.4 from the measured value, and mostly too low."}, "notes": ["Hf and Ti are ordered here on sites with like surroundings, over which a real sample may mix them at random. The conductivity is the ordered model's. Scattering by disorder is left out, so the disordered alloy's may be several times lower, above all where it mixes unlike masses.", "The conductivity is a mean over directions, for the perfect lattice as it is at 0 K, whether or not that survives to this temperature.", "The force constants were fitted to the forces in 70 randomly displaced supercells, with Born charges found by perturbation theory with r²SCAN.", "The strongest bonds set the cubic forces' share, which says little of a loosely held atom.", "The carriers' medians are weighted by the heat that each mode carries, and that of the free path needn't be the product of the other two. These medians follow whichever modes still carry the heat, so more scattering can raise them.", "Branches are counted from the lowest at each wavevector.", "The phonons' mesh has 315 wavevectors, and a listed mode's share of the heat is that of all its equivalent wavevectors together. The modes nearest Γ also stand for the longer waves that the mesh misses, so their shares, and those of the lowest frequencies, depend on the mesh.", "Tunnelling between branches is in the conductivity, and is left out of the shares of the heat and of the medians.", "Wavevectors q are in the reciprocal axes of the conventional cell.", "The values leave out spin–orbit coupling.", "The remaining notes are on the crystal's structure and ground state.", "In a wide-gap oxide of Ti, V, Nb, Ta, Mo or W, the gap in r²SCAN is typically 0 to 15% below the measured edge of absorption, by our tests."], "caution": "Some of these results are doubtful; see the notes after them.", "structure": {"cell": {"a": 5.458, "b": 5.6, "c": 9.501, "beta": 124.85}, "sites": [["Ca", "4e", 0.2618, 0.0479, 0.7501], ["Hf", "2a", 0, 0, 0], ["Ti", "2d", 0.5, 0, 0.5], ["O", "4e", 0.1656, 0.0288, 0.2572], ["O", "4e", 0.2587, 0.6991, 0.0477], ["O", "4e", 0.3524, 0.2117, 0.0489]], "relaxed_in": "r²SCAN", "starting_structure": "a calculated one from the Alexandria database"}, "values": {"conductivity_W_per_m_K": 2.4, "conductivity_by_axis_W_per_m_K": {"a": 2.5, "b": 2.4, "c": 2.4}, "isotopically_pure_conductivity_W_per_m_K": 2.4, "conductivity_in_100_nm_grains_W_per_m_K": 2.2, "conductivity_by_axis_within_one_100_nm_grain_W_per_m_K": {"a": 2.2, "b": 2.1, "c": 2.1}, "frequency_below_which_heat_is_carried_in_100_nm_grains_cm-1": {"50%": 83, "90%": 311}, "percent_of_heat_by_the_lowest_three_branches_in_100_nm_grains": 64, "lattice_thermal_diffusivity_mm2_per_s": 0.74, "isochoric_heat_capacity_MJ_per_m3_K": 3.25, "heat_carriers": {"median_free_path_nm": 10, "median_speed_km_per_s": 3.2, "median_lifetime_ps": 2.6, "percent_of_heat_capacity_that_carries_half_the_heat": 0.5}, "frequency_below_which_heat_is_carried_cm-1": {"50%": 75, "90%": 284}, "percent_of_heat_by_frequency_cm-1": {"0 to 50": 22, "50 to 100": 46, "100 to 150": 10, "150 to 200": 6, "200 to 250": 4, "250 to 300": 3, "300 to 350": 2, "350 to 400": 2, "over 400": 5}, "percent_of_heat_by_branch": {"1": 24, "2": 21, "3": 25, "4": 3, "5": 3, "6": 2, "7 to 60": 24}, "modes_that_carry_the_most_heat": [{"branch": 3, "at": "q = (1/9, 0, 0)", "equivalent_wavevectors": 2, "frequency_cm-1": 59, "speed_km_per_s": 6.7, "lifetime_ps": 7.8, "percent_of_heat": 4.4}, {"branch": 3, "at": "q = (1/9, 0, −1/5)", "equivalent_wavevectors": 2, "frequency_cm-1": 56, "speed_km_per_s": 6.8, "lifetime_ps": 6.5, "percent_of_heat": 3.6}, {"branch": 3, "at": "q = (0, 1/7, 0)", "equivalent_wavevectors": 2, "frequency_cm-1": 62, "speed_km_per_s": 6.8, "lifetime_ps": 4.5, "percent_of_heat": 3.1}, {"branch": 3, "at": "q = (0, 0, 1/5)", "equivalent_wavevectors": 2, "frequency_cm-1": 64, "speed_km_per_s": 7.1, "lifetime_ps": 4.4, "percent_of_heat": 2.8}, {"branch": 3, "at": "q = (0, 1/7, 1/5)", "equivalent_wavevectors": 4, "frequency_cm-1": 87, "speed_km_per_s": 6.1, "lifetime_ps": 3.0, "percent_of_heat": 2.6}, {"branch": 3, "at": "q = (1/9, 1/7, −1/5)", "equivalent_wavevectors": 4, "frequency_cm-1": 83, "speed_km_per_s": 6.1, "lifetime_ps": 2.8, "percent_of_heat": 2.4}, {"branch": 3, "at": "q = (1/9, 1/7, 0)", "equivalent_wavevectors": 4, "frequency_cm-1": 86, "speed_km_per_s": 6.3, "lifetime_ps": 2.6, "percent_of_heat": 2.4}, {"branch": 1, "at": "q = (0, 0, 1/5)", "equivalent_wavevectors": 2, "frequency_cm-1": 32, "speed_km_per_s": 3.6, "lifetime_ps": 14, "percent_of_heat": 2.2}], "heat_capacity_weighted_anharmonic_linewidth_percent_of_frequency": 6.2, "cubic_forces_at_classical_thermal_displacements_percent_of_harmonic": 21, "four_phonon_percent_of_heat_carrying_phonons_scattering": 14, "tunnelling_percent_of_conductivity": 36}, "ground_state": {"method": "r²SCAN", "program": "dft", "energy_above_hull_meV_per_atom": 12, "magnetic_order": "none"}, "notes_on_the_results": {"notes": ["The conductivity would be 12% higher without four-phonon scattering, and unchanged in the relaxation-time approximation.", "Our own correction for the longest sound waves, which phono3py's mesh samples poorly, gives 11% of the conductivity.", "The grains' walls are taken to scatter every phonon. The conductivity in grains includes 0.87 W/(m K) of tunnelling, which was calculated again with the walls' scattering added to the modes' widths. The values by axis within one grain include tunnelling.", "Tunnelling isn't calculated again for the mean values without four-phonon scattering and with one isotope of each element, but is held at 0.87 W/(m K).", "By the fitted force constants, the lowest optical mode at Γ is 95 cm⁻¹, moving the atoms mostly along a, with 71% of its kinetic energy on Hf, 13% on O and 10% on Ca; and the lowest mode of the waves that double the cell, at q = (0, 0, 1/2), is 71 cm⁻¹, moving the atoms mostly along a, with 58% of its kinetic energy on Hf, 17% on O, 15% on Ca and 10% on Ti. A mode can be low because its atoms are heavy, so these shares needn't show which atom is held most loosely.", "At 600 K its phonons are strongly damped. Heat then also shifts their frequencies, which is left out, and can change the value by a third or more.", "A separate calculation of its harmonic spectrum, by frozen waves, found no imaginary mode at its own wavevectors."]}, "run_times": {"this_property": ["Drawing of randomly displaced supercells: 3 s on 4 vCPUs (AMD EPYC).", "r²SCAN single point, 68 runs: from 8 s (60 atoms, 2×2×2 k-mesh) to 29 s (100 atoms, 2×2×2 k-mesh) on 16 vCPUs (AMD EPYC), summing to 18 min.", "r²SCAN single point, 6 runs (60 atoms, 6 k-points): 17 to 22 s each on 4 vCPUs (Intel Xeon), summing to 2.0 min.", "r²SCAN DFPT permittivity and Born charges with their ground state (20 atoms, 36 k-points, further k-points of its own for the field's response): 22 s on 16 vCPUs (AMD EPYC).", "phono3py and FourPhonon, phonon Boltzmann transport with three-phonon scattering and randomly sampled four-phonon processes, after a fit of force constants to given forces (20 atoms, 315 three-phonon q-points): 6.1 min on 16 vCPUs (AMD EPYC).", "Together these used 6.7 vCPU-hours."]}}